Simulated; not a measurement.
{"formula": "SrAu2Zn", "space_group": "Pnma", "property": "orbital make-up of the electronic states", "method": {"name": "r²SCAN, with Löwdin's projections of the states", "program": "our DFT code", "known_error": "In our tests on 61 crystals, our DFT code and VASP agreed within 0.05 eV on a centre and 1 point on a share nine times in ten, but another choice of orbitals often changes a share by 10 to 60% of itself, and typically moves a centre by 0.1 eV, or by 0.3 for an early metal's d and 0.7 for a metal's p."}, "notes": ["Our DFT code projects the states on free atoms' orbitals, made orthogonal by Löwdin's method, and our own script averages over energy, so counts and shares are approximate.", "A shell's centre is the mean energy of the middle 80% of its filled states, over all its element's atoms, and its marks are the means around their 10% and 90% points. Its count includes its share of the bonds, so a formally empty shell has one too.", "In our tests against measurement (in arXiv:1505.05245 and arXiv:2007.11150), r²SCAN put the d states of Zn and Cd 1.6 to 3.2 eV too high.", "Energies are from the Fermi level, and states are counted down to −12 eV, or −17 for Zn 3d. A shell may have gaps between its marks, so its centre is a mean and needn't be a level. Weight in a distant band can pull a mark far out, and the centre too.", "Densities of states are of both spins, and are converged to about 5%, except beside narrow peaks and in dips. Those at the Fermi level are averaged over about 0.1 eV, so beside a steep edge they take in its tail.", "The empty d shell of Sr is projected on for the shares, and not for the counts.", "The d shell of Sr is wide enough to take in part of the neighbours' states, so its weight at the Fermi level can be too high.", "These states are calculated without spin–orbit coupling, which would split Au 5d."], "caution": "Some of these results are doubtful; see the notes after them.", "values": {"filled_shells": {"Au 5d": {"electrons_per_atom": 9.8, "centre_eV": -4.65, "lower_mark_eV": -5.9, "upper_mark_eV": -3.6}, "Zn 3d": {"electrons_per_atom": 10.0, "centre_eV": -7.56, "lower_mark_eV": -7.8, "upper_mark_eV": -6.8}}, "states_at_the_fermi_level_per_eV_per_atom": 0.42, "mean_states_per_eV_per_atom_in_ranges_from_the_fermi_level": {"−1.5 to 0 eV": 0.3, "−0.3 to 0 eV": 0.38, "0 to 0.3 eV": 0.41, "0 to 1.5 eV": 0.4}, "shares_at_the_fermi_level_percent": {"Sr 4d": 33, "Au 5d": 6, "the rest": 60}, "states_at_the_fermi_level_per_eV_per_atom_of_its_element": {"Sr 4d": 0.55, "Au 5d": 0.051, "Zn 3d": 0.007}}, "structure": {"cell": {"a": 7.934, "b": 7.247, "c": 6.069}, "sites": [["Sr", "4c", 0.0283, 0.25, 0.1393], ["Au", "8d", 0.1741, 0.0565, 0.5862], ["Zn", "4c", 0.3707, 0.25, 0.8584]], "relaxed_in": "r²SCAN", "starting_structure": "a calculated one from the Alexandria database"}, "ground_state": {"method": "r²SCAN", "program": "our DFT code", "energy_above_hull_meV_per_atom": 26, "magnetic_order": "none"}, "notes_on_the_results": {"notes": ["Within 1.5 eV of the Fermi level the density of states, per eV and atom and averaged over about 0.1 eV, is highest (0.52) at +1.15 eV. Within 1.5 eV of the Fermi level it is lowest (0.24) at the lower end of that range.", "The rest of the states lies in shells that aren't named, such as most elements' outer s, or in no orbital, as between the atoms. At the Fermi level it is so large that the named shells are a poor description. Most metals' empty p shells aren't projected on, so their neighbours' counts and shares take in part of that weight."]}, "run_times": {"this_property": ["Our DFT code, r²SCAN single point with density of states, 2 runs (16 atoms, 150 k-points, 891-point k-mesh for the density of states): 75 to 83 s each on 16 vCPUs (Intel Xeon).", "Of these, the runs added for the analysis of the shells (methods run: r²SCAN) used 20 vCPU-minutes.", "Of these, the runs added for the analysis of the Fermi level (methods run: r²SCAN) used 22 vCPU-minutes.", "A calculation may also rest on runs that weren't added for it."]}}